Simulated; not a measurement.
{"formula": "SrPdAs", "space_group": "I4_1md", "property": "relaxed structure and formation energy", "method": {"name": "r²SCAN", "program": "dft", "known_error": "On compounds other than oxides and halides in our tests, it missed measured formation enthalpies by 0.06 eV per atom and volumes by 1.6% on average. Its competing phases and elements may have used any of our builds. Put on one zero, their energies agreed within 0.13 meV per atom in nine of ten, but about one magnetic run in fifty ended in another state."}, "notes": ["A learned potential took the relaxation's first steps, and DFT finished it. No distortion of lower symmetry was looked for, except any that an order of spins or orbitals brings, so the crystal may be unstable against one.", "The hull is built from a list of measured and predicted phases of these elements, in the same method. Most of those were relaxed by a learned potential and then loosely by DFT, which in a few left the potential's cell as it was.", "In our tests the cohesive energies of 22 transition metals missed by 0.4 eV per atom on average, and a compound carries its elements' errors in proportion.", "The states at the Fermi level are averaged over about 0.1 eV.", "The formation energy is relative to fcc Sr (ferromagnetic in r²SCAN, unlike the real metal; the moments lower that metal by about 8 meV per Sr atom), fcc Pd (ferromagnetic in r²SCAN, unlike the real metal; the moments lower that metal by about 10 meV per Pd atom) and black As (not its usual form)."], "values": {"formation_energy_eV_per_atom": -1.083, "energy_above_hull_meV_per_atom": 0, "cohesive_energy_eV_per_atom": 4.0, "band_gap_eV": 0.0, "states_at_fermi_level_per_eV_per_atom": 0.39, "unenhanced_sommerfeld_coefficient_mJ_per_K2_per_mol_of_atoms": 0.92, "density_g_per_cm3": 6.36, "volume_Å3_per_atom": 23.4, "magnetic_order": "none", "dimensions_of_bonding": 3, "is_polar": true, "nearest_neighbours_Å": {"Pd–As": 2.49, "Sr–As": 3.3}, "neighbours": {"Sr": "6 As (4 at 3.30 and 2 at 3.32 Å) and 6 Pd (2 at 3.30 and 4 at 3.31 Å) [SrAs₆ trigonal prism]", "Pd": "3 As (1 at 2.49 and 2 at 2.50 Å) [PdAs₃ trigonal plane]", "As": "3 Pd (1 at 2.49 and 2 at 2.50 Å) and 6 Sr (4 at 3.30 and 2 at 3.32 Å)"}, "lowest_mixture_of_other_formulas": [{"formula": "Sr4Pd5As5", "space_group": "Cmcm", "share_of_atoms": 0.622, "formation_energy_eV_per_atom": -1.011, "structure_is_by_analogy": true}, {"formula": "Sr3PdAs2", "space_group": "Pnma", "share_of_atoms": 0.267, "formation_energy_eV_per_atom": -1.19, "structure_is_from": "Alexandria"}, {"formula": "SrPd3As", "space_group": "I4_1md", "share_of_atoms": 0.111, "formation_energy_eV_per_atom": -0.761, "structure_is_by_analogy": true}], "energy_above_that_mixture_meV_per_atom": -52}, "structure": {"cell": {"a": 4.328, "c": 14.995}, "sites": [["Sr", "4a", 0, 0, 0], ["Pd", "4a", 0, 0, 0.4162], ["As", "4a", 0, 0, 0.5825]], "relaxed_in": "r²SCAN", "before_relaxation": {"source": "a calculated one from the Alexandria database", "space_group": "I4_1md", "cell": {"a": 4.356, "c": 15.131}, "sites": [["Sr", "4a", 0, 0, 0], ["Pd", "4a", 0, 0, 0.4165], ["As", "4a", 0, 0, 0.5823]]}}, "notes_on_the_results": {"notes": ["Through its 6 As, Sr shares faces with 2 Sr, edges with 6 Sr and 6 Pd, and corners with 12 Sr (Sr–As–Sr 135 to 136°) and 6 Pd. Through its 3 As, Pd shares edges with 6 Sr, and corners with 6 Sr and 6 Pd (Pd–As–Pd 120°).", "Another structure of this formula, one from the Materials Project in space group P6_3/mmc, lies 5 meV per atom above the crystal, which counts as a tie, and has nearly the same volume.", "The relaxed crystal is itself among the listed phases, one from OQMD.", "No lower state came from starting with parallel or opposed spins."]}, "run_times": {"relaxation_and_ground_state": ["The learned potential PET-MAD, first guess at the structure, which DFT may not use (6 atoms): 11 s on 4 vCPUs (AMD EPYC).", "r²SCAN single point, 8 runs (6 atoms): from 9 s (243 k-points, light settings) to 23 s (800 k-points) on 4 vCPUs (AMD EPYC), summing to 2.0 min.", "r²SCAN single point, 2 runs (spin-polarised, light settings): 11 s (12 atoms, 128 k-points) and 20 s (24 atoms, 64 k-points) on 16 vCPUs (AMD EPYC).", "r²SCAN relaxation (6 atoms, 288 k-points, 5 steps): 22 s on 4 vCPUs (AMD EPYC).", "r²SCAN single point with band energies (6 atoms, 400 k-points, bands at 172 k-points): 23 s on 4 vCPUs (AMD EPYC).", "Together these used 20 vCPU-minutes."]}}